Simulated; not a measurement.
{"formula": "Cu2MnHfS4", "space_group": "I-42m", "property": "altermagnetism and spin splitting", "method": {"name": "r²SCAN", "program": "dft", "known_error": "Its classing of a given order agreed with a second analysis for all 137 antiferromagnets in our tests, so it is as sure as the calculated order and structure."}, "notes": ["These values belong to the calculated collinear order, which may well not be the real one, and another order would have others.", "The values leave out spin–orbit coupling.", "The remaining notes are on the crystal's structure and ground state.", "r²SCAN can choose the wrong magnetic order, or give one to a crystal that really has none."], "caution": "The crystal's structure or ground state is in some doubt; see the notes after the results.", "values": {"is_altermagnet": false, "largest_spin_moment_within_a_sphere_μB": 4.14}, "structure": {"cell": {"a": 5.499, "c": 10.683}, "sites": [["Cu", "4d", 0, 0.5, 0.25], ["Mn", "2a", 0, 0, 0], ["Hf", "2b", 0, 0, 0.5], ["S", "8i", 0.2499, 0.2499, 0.1326]], "relaxed_in": "r²SCAN", "starting_structure": "a calculated one from the Alexandria database"}, "ground_state": {"method": "r²SCAN", "program": "dft", "energy_above_hull_meV_per_atom": 62, "magnetic_order": "antiferromagnetic"}, "notes_on_the_results": {"notes": ["In the calculated order, spins are opposed in all of the Mn–Mn pairs at 5.50 Å and in half at 6.61 Å. The real crystal's pattern can be another.", "It isn't an altermagnet, since a translation takes one spin's atoms to the other's, which makes the two spins' bands the same at every k-point. None of the orders that were searched is one.", "The remaining notes are on the crystal's structure and ground state.", "Without a U, the gap in r²SCAN of a compound with moments on an open d shell can be several times too narrow."]}}